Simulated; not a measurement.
{"series": "Ions by the loss of X from Al(OH)X2, in the gas", "what_changes": "the ligand X", "about": "These values are gathered from the members' own records, and the series may have further members that aren't given here. A pair of members is compared in the methods that have both. The methods disagree on it if two put it in opposite orders, each by more than any stated margin, and it's otherwise too close to tell if one is within that margin. Signs are counted likewise. A percentage is null where the mean size is within the margin. Agreement between methods doesn't show that they're right.", "quantities": [{"quantity": "the threshold at 0 K of dissociative attachment, with the electron on what is lost, in eV", "methods_and_checks": ["A threshold is the least energy that an electron has to bring for the parts at rest, with no barrier or resonance calculated, and a negative one means that the step gives out energy. Single points in PySCF, in a triple-zeta basis with diffuse functions (quadruple zeta for CCSD(T)), on ωB97X-D3(BJ) structures, with a shared spin–orbit shift and, unless the value is vertical, zero-point energy. A member may never have been made. Each ion has the lowest form that any start reached. Other isomers weren't searched for, and may lie lower. Thresholds of attachment aren't checked against measurements."], "members": [{"member": "e⁻ + AlH2(OH) → AlH(OH) + H⁻ (X = H)", "ωB97M-V": 2.88, "PBE0-D3(BJ)": 2.78, "r²SCAN-D4": 2.72, "B2GP-PLYP-D3(BJ)": 3.0, "CCSD(T)": 2.88}, {"member": "e⁻ + AlMe2(OH) → AlMe(OH) + CH3⁻ (X = Me)", "ωB97M-V": 3.57, "PBE0-D3(BJ)": 3.44, "r²SCAN-D4": 3.36, "B2GP-PLYP-D3(BJ)": 3.49, "CCSD(T)": 3.47}, {"member": "e⁻ + AlCl2(OH) → AlCl(OH) + Cl⁻ (X = Cl)", "ωB97M-V": 1.5, "PBE0-D3(BJ)": 1.36, "r²SCAN-D4": 1.36, "B2GP-PLYP-D3(BJ)": 1.45, "CCSD(T)": 1.51}, {"member": "e⁻ + Al(OH)(Me-amd)2 → Al(OH)(Me-amd) + Me-amd⁻ (X = Me-amd, N,N'-dimethylacetamidinato)", "ωB97M-V": 3.18, "PBE0-D3(BJ)": 2.99, "r²SCAN-D4": 2.89, "B2GP-PLYP-D3(BJ)": 3.09}], "agreement": {"margin": 0.05, "all methods": {"on_each_member's_sign": {"agree": 4, "disagree": 0}, "on_each_pair's_order": {"agree": 6, "disagree": 0}}, "PBE0-D3(BJ) against ωB97M-V": {"on_each_member's_sign": {"agree": 4, "disagree": 0}, "on_each_pair's_order": {"agree": 6, "disagree": 0}, "mean_difference": -0.14, "mean_absolute_difference_as_percent_of_the_mean_size": 5.0, "mean_absolute_difference_in_changes_between_members_as_percent_of_their_mean_size": 4.3}, "r²SCAN-D4 against ωB97M-V": {"on_each_member's_sign": {"agree": 4, "disagree": 0}, "on_each_pair's_order": {"agree": 6, "disagree": 0}, "mean_difference": -0.2, "mean_absolute_difference_as_percent_of_the_mean_size": 7.2, "mean_absolute_difference_in_changes_between_members_as_percent_of_their_mean_size": 7.7}, "B2GP-PLYP-D3(BJ) against ωB97M-V": {"on_each_member's_sign": {"agree": 4, "disagree": 0}, "on_each_pair's_order": {"agree": 6, "disagree": 0}, "mean_difference": -0.025, "mean_absolute_difference_as_percent_of_the_mean_size": 3.1, "mean_absolute_difference_in_changes_between_members_as_percent_of_their_mean_size": 10.1}, "CCSD(T) against ωB97M-V": {"on_each_member's_sign": {"agree": 3, "disagree": 0}, "on_each_pair's_order": {"agree": 3, "disagree": 0}, "mean_difference": -0.03, "mean_absolute_difference_as_percent_of_the_mean_size": 1.4, "mean_absolute_difference_in_changes_between_members_as_percent_of_their_mean_size": 5.3}}}, {"quantity": "the threshold at 0 K of dissociative ionisation, in eV", "methods_and_checks": ["A threshold is the least energy that an electron has to bring for the parts at rest, with no barrier or resonance calculated, and a negative one means that the step gives out energy. Single points in PySCF, in a triple-zeta basis with diffuse functions (quadruple zeta for CCSD(T)), on ωB97X-D3(BJ) structures, with a shared spin–orbit shift and, unless the value is vertical, zero-point energy. A member may never have been made. Each ion has the lowest form that any start reached. Other isomers weren't searched for, and may lie lower. The check that follows covers only the members that are marked as within it. On 16 measured thresholds of dissociative ionisation (of halomethanes, three hydrides and three carbonyls), ωB97M-V is off by a mean of 0.25 eV (2.1%), which passes the limit of 3% that was set beforehand, as do its trends."], "members": [{"member": "e⁻ + AlH2(OH) → AlH(OH)⁺ + H + 2 e⁻ (X = H)", "ωB97M-V": 10.58, "PBE0-D3(BJ)": 10.57, "r²SCAN-D4": 10.64, "B2GP-PLYP-D3(BJ)": 10.54, "CCSD(T)": 10.65}, {"member": "e⁻ + AlMe2(OH) → AlMe(OH)⁺ + CH3 + 2 e⁻ (X = Me)", "ωB97M-V": 10.07, "PBE0-D3(BJ)": 10.05, "r²SCAN-D4": 9.97, "B2GP-PLYP-D3(BJ)": 10.0, "CCSD(T)": 10.12}, {"member": "e⁻ + AlCl2(OH) → AlCl(OH)⁺ + Cl + 2 e⁻ (X = Cl)", "ωB97M-V": 12.54, "PBE0-D3(BJ)": 12.56, "r²SCAN-D4": 12.63, "B2GP-PLYP-D3(BJ)": 12.49, "CCSD(T)": 12.58}, {"member": "e⁻ + Al(OH)(Me-amd)2 → Al(OH)(Me-amd)⁺ + Me-amd + 2 e⁻ (X = Me-amd, N,N'-dimethylacetamidinato)", "ωB97M-V": 9.86, "PBE0-D3(BJ)": 9.8, "r²SCAN-D4": 9.76, "B2GP-PLYP-D3(BJ)": 9.96}], "agreement": {"margin": 0.05, "all methods": {"on_each_member's_sign": {"agree": 4, "disagree": 0}, "on_each_pair's_order": {"agree": 5, "disagree": 0, "too_close_to_tell": 1}}, "PBE0-D3(BJ) against ωB97M-V": {"on_each_member's_sign": {"agree": 4, "disagree": 0}, "on_each_pair's_order": {"agree": 6, "disagree": 0}, "mean_difference": -0.0175, "mean_absolute_difference_as_percent_of_the_mean_size": 0.3, "mean_absolute_difference_in_changes_between_members_as_percent_of_their_mean_size": 2.9}, "r²SCAN-D4 against ωB97M-V": {"on_each_member's_sign": {"agree": 4, "disagree": 0}, "on_each_pair's_order": {"agree": 6, "disagree": 0}, "mean_difference": -0.0125, "mean_absolute_difference_as_percent_of_the_mean_size": 0.8, "mean_absolute_difference_in_changes_between_members_as_percent_of_their_mean_size": 8.5}, "B2GP-PLYP-D3(BJ) against ωB97M-V": {"on_each_member's_sign": {"agree": 4, "disagree": 0}, "on_each_pair's_order": {"agree": 5, "disagree": 0, "too_close_to_tell": 1}, "mean_difference": -0.015, "mean_absolute_difference_as_percent_of_the_mean_size": 0.6, "mean_absolute_difference_in_changes_between_members_as_percent_of_their_mean_size": 6.1}, "CCSD(T) against ωB97M-V": {"on_each_member's_sign": {"agree": 3, "disagree": 0}, "on_each_pair's_order": {"agree": 3, "disagree": 0}, "mean_difference": 0.0533, "mean_absolute_difference_as_percent_of_the_mean_size": 0.5, "mean_absolute_difference_in_changes_between_members_as_percent_of_their_mean_size": 1.2}}}, {"quantity": "the threshold at 0 K of dissociative attachment, with the electron on what remains, in eV", "methods_and_checks": ["A threshold is the least energy that an electron has to bring for the parts at rest, with no barrier or resonance calculated, and a negative one means that the step gives out energy. Single points in PySCF, in a triple-zeta basis with diffuse functions (quadruple zeta for CCSD(T)), on ωB97X-D3(BJ) structures, with a shared spin–orbit shift and, unless the value is vertical, zero-point energy. A member may never have been made. Each ion has the lowest form that any start reached. Other isomers weren't searched for, and may lie lower. Thresholds of attachment aren't checked against measurements."], "members": [{"member": "e⁻ + AlH2(OH) → AlH(OH)⁻ + H (X = H)", "ωB97M-V": 2.51, "PBE0-D3(BJ)": 2.39, "r²SCAN-D4": 2.51, "B2GP-PLYP-D3(BJ)": 2.56, "CCSD(T)": 2.49}, {"member": "e⁻ + AlMe2(OH) → AlMe(OH)⁻ + CH3 (X = Me)", "ωB97M-V": 2.52, "PBE0-D3(BJ)": 2.42, "r²SCAN-D4": 2.35, "B2GP-PLYP-D3(BJ)": 2.48, "CCSD(T)": 2.4}, {"member": "e⁻ + AlCl2(OH) → AlCl(OH)⁻ + Cl (X = Cl)", "ωB97M-V": 3.04, "PBE0-D3(BJ)": 3.03, "r²SCAN-D4": 3.21, "B2GP-PLYP-D3(BJ)": 3.1, "CCSD(T)": 3.06}, {"member": "e⁻ + Al(OH)(Me-amd)2 → Al(OH)(Me-amd)⁻ + Me-amd (X = Me-amd, N,N'-dimethylacetamidinato)", "ωB97M-V": 4.28, "PBE0-D3(BJ)": 4.15, "r²SCAN-D4": 4.08, "B2GP-PLYP-D3(BJ)": 4.45}], "agreement": {"margin": 0.05, "all methods": {"on_each_member's_sign": {"agree": 4, "disagree": 0}, "on_each_pair's_order": {"agree": 5, "disagree": 0, "too_close_to_tell": 1}}, "PBE0-D3(BJ) against ωB97M-V": {"on_each_member's_sign": {"agree": 4, "disagree": 0}, "on_each_pair's_order": {"agree": 5, "disagree": 0, "too_close_to_tell": 1}, "mean_difference": -0.09, "mean_absolute_difference_as_percent_of_the_mean_size": 2.9, "mean_absolute_difference_in_changes_between_members_as_percent_of_their_mean_size": 6.5}, "r²SCAN-D4 against ωB97M-V": {"on_each_member's_sign": {"agree": 4, "disagree": 0}, "on_each_pair's_order": {"agree": 5, "disagree": 0, "too_close_to_tell": 1}, "mean_difference": -0.05, "mean_absolute_difference_as_percent_of_the_mean_size": 4.4, "mean_absolute_difference_in_changes_between_members_as_percent_of_their_mean_size": 22.0}, "B2GP-PLYP-D3(BJ) against ωB97M-V": {"on_each_member's_sign": {"agree": 4, "disagree": 0}, "on_each_pair's_order": {"agree": 5, "disagree": 0, "too_close_to_tell": 1}, "mean_difference": 0.06, "mean_absolute_difference_as_percent_of_the_mean_size": 2.6, "mean_absolute_difference_in_changes_between_members_as_percent_of_their_mean_size": 11.0}, "CCSD(T) against ωB97M-V": {"on_each_member's_sign": {"agree": 3, "disagree": 0}, "on_each_pair's_order": {"agree": 2, "disagree": 0, "too_close_to_tell": 1}, "mean_difference": -0.04, "mean_absolute_difference_as_percent_of_the_mean_size": 2.0, "mean_absolute_difference_in_changes_between_members_as_percent_of_their_mean_size": 26.4}}}]}